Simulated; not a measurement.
{"material": "amorphous La₀.₇Al₀.₃O₀.₉₁N₀.₃₉ on Ge", "family": "amorphous insulators on silicon, germanium and other cubic channels", "design": {"channel": "Ge", "host": "La", "guest": "Al", "share": 0.3, "nitrogen": 0.3}, "what": "one periodic stack of amorphous La₀.₇Al₀.₃O₀.₉₁N₀.₃₉ and Ge(001), with two interfaces", "formula": "Al16La37Ge88N25O58", "method": "A stack is periodic, with two abrupt interfaces on Ge(001), and has no native oxide, interlayer, hydrogen or fixed charge. The insulator has just enough extra anions to take the electrons of the faces' cut bonds. The insulator was melted and quenched between the faces by the learned potential PET-MAD, with every mass set to 25 u, under restraints that keep the channel whole, its back bonds free of anions, the anions apart and the film unpolarised. Then r²SCAN relaxed it for up to about eight steps at one k-point, with the channel's inner planes held, and lined up the two sides by the potentials at their atoms. The insulator's edges are medians over 6 cells of the glass alone, which PET-MAD quenched and r²SCAN relaxed. They are from PBE0 with 1/ε∞ of exact exchange, in one snapshot of PET-MAD's zero-point and 300 K vibrations. The channel's edges are HSE06's at r²SCAN's lattice, with the valence edge raised as spin–orbit coupling raises r²SCAN's. The code is our DFT code, but for the channel's lattice and spin–orbit shift and the glass's ε∞, which are VASP's.", "check_against_measurements": {"summary": "This method failed its check, against internal photoemission from one group on 12 channels and photoemission from seven groups on silicon. Between channels, a change in the insulator's conduction edge over the channel's valence edge was 0.68 eV off (root mean square), where 0.5 was allowed and predicting no change gives 0.70. A change of insulator was 0.69 eV off for electrons, against 0.64, and 0.87 for holes, against 0.92. Without silica, both were about twice as far off as predicting no change. Against internal photoemission, the conduction edges of insulators other than silica lay 0.5 eV too low on silicon, on average, and 0.5 eV too high on germanium. Barriers for holes were 0.7 eV too high on average, and Al₂O₃'s and HfO₂'s on silicon 0.9 to 2.3 eV too high. Nine of the alloy channels weren't compared, SiGe among them. The channel's gap, which the barrier for electrons subtracts, is unchecked, as are the density, the permittivity and the bonds.", "properties": {}}, "caveats": ["The potential feels no long-range field, and it sets where the ions near the interface end up, and so the interface's dipole. Melting eight pairs again in r²SCAN moved their mean barriers by up to 0.7 eV, and the standard errors leave that out.", "A stack has a gap if r²SCAN gives it over 0.3 eV at its one k-point. The others are averaged in, and the mean is unsound if they are the majority.", "By our own rule, a cell is partly crystallised if its cations' strongest Bragg peak is over half a perfect crystal's. Glassy ones have 0.15 to 0.4 of it, and some lie between.", "The hybrid's gaps of these glasses can miss those of real films by about 2 eV either way. Silica's is 9.9 eV against a measured 8.9 (Afanas'ev and Stesmans, 2000)."], "against_photoemission": "This very pair wasn't compared. In the check's Hf₂La₂O₇ on Ge, the insulator's conduction edge over the channel's valence edge is 0.71 eV above one group's measured value, and the barrier for holes is 0.65 eV below what follows from that group's gap of the insulator. Nitrogen moves the valence edge, and this design may miss by another amount.", "this_stack": {"electron_barrier_ev": null, "hole_barrier_ev": null, "r2scan_gap_at_one_k_point_ev": 0.059}, "mean_of_all_stacks": {"electron_barrier_ev": null, "hole_barrier_ev": null, "percent_with_a_gap": 20.0}, "partly_crystallised": false, "strongest_bragg_peak_of_the_cations": 0.16, "mean_atom_of_the_channel_faces": {"bonds_to_insulator_anions": 1.5, "bonds_to_insulator_cations": 0.0, "bonds_along_the_face": 0.375, "share_with_under_four_bonds": 0.125}, "largest_force_left_ev_angstrom": 0.332, "quench_ps": 13.8, "structure_from_learned_potential": {"lattice_angstrom": [[11.361, 0.0, 0.0], [0.0, 11.361, 0.0], [0.0, 0.0, 33.798]], "sites_fractional": [["Ge", 0.0129, 0.0368, 0.418], ["Ge", 0.2382, 0.2356, 0.4178], ["Ge", 0.0429, 0.5279, 0.4302], ["Ge", 0.2264, 0.738, 0.4333], ["Ge", 0.563, 0.0306, 0.4208], ["Ge", 0.7639, 0.2746, 0.4195], ["Ge", 0.5358, 0.5592, 0.4118], ["Ge", 0.7071, 0.7004, 0.4175], ["Ge", 0.131, 0.3879, 0.3789], ["Ge", 0.3854, 0.1165, 0.381], ["Ge", 0.1299, 0.8773, 0.3845], ["Ge", 0.3619, 0.6419, 0.3802], ["Ge", 0.619, 0.3785, 0.376], ["Ge", 0.8772, 0.1483, 0.3746], ["Ge", 0.638, 0.8731, 0.378], ["Ge", 0.8776, 0.6092, 0.3841], ["Ge", 0.0094, 0.263, 0.3348], ["Ge", 0.2529, 0.9967, 0.3384], ["Ge", 0.9991, 0.7496, 0.3411], ["Ge", 0.2574, 0.5049, 0.3361], ["Ge", 0.4944, 0.2488, 0.3361], ["Ge", 0.7582, 0.004, 0.3361], ["Ge", 0.4974, 0.7566, 0.337], ["Ge", 0.7527, 0.4992, 0.3362], ["Ge", 0.125, 0.125, 0.2941], ["Ge", 0.375, 0.375, 0.2941], ["Ge", 0.125, 0.625, 0.2941], ["Ge", 0.375, 0.875, 0.2941], ["Ge", 0.625, 0.125, 0.2941], ["Ge", 0.875, 0.375, 0.2941], ["Ge", 0.625, 0.625, 0.2941], ["Ge", 0.875, 0.875, 0.2941], ["Ge", 0.0, 0.0, 0.2521], ["Ge", 0.25, 0.25, 0.2521], ["Ge", 0.0, 0.5, 0.2521], ["Ge", 0.25, 0.75, 0.2521], ["Ge", 0.5, 0.0, 0.2521], ["Ge", 0.75, 0.25, 0.2521], ["Ge", 0.5, 0.5, 0.2521], ["Ge", 0.75, 0.75, 0.2521], ["Ge", 0.125, 0.375, 0.2101], ["Ge", 0.375, 0.125, 0.2101], ["Ge", 0.125, 0.875, 0.2101], ["Ge", 0.375, 0.625, 0.2101], ["Ge", 0.625, 0.375, 0.2101], ["Ge", 0.875, 0.125, 0.2101], ["Ge", 0.625, 0.875, 0.2101], ["Ge", 0.875, 0.625, 0.2101], ["Ge", 0.0, 0.25, 0.1681], ["Ge", 0.25, 0.0, 0.1681], ["Ge", 0.0, 0.75, 0.1681], ["Ge", 0.25, 0.5, 0.1681], ["Ge", 0.5, 0.25, 0.1681], ["Ge", 0.75, 0.0, 0.1681], ["Ge", 0.5, 0.75, 0.1681], ["Ge", 0.75, 0.5, 0.1681], ["Ge", 0.125, 0.125, 0.1261], ["Ge", 0.375, 0.375, 0.1261], ["Ge", 0.125, 0.625, 0.1261], ["Ge", 0.375, 0.875, 0.1261], ["Ge", 0.625, 0.125, 0.1261], ["Ge", 0.875, 0.375, 0.1261], ["Ge", 0.625, 0.625, 0.1261], ["Ge", 0.875, 0.875, 0.1261], ["Ge", 0.9976, 0.9988, 0.0817], ["Ge", 0.2515, 0.2528, 0.0837], ["Ge", 0.0003, 0.4972, 0.0848], ["Ge", 0.2576, 0.7475, 0.0833], ["Ge", 0.4967, 0.0006, 0.0839], ["Ge", 0.7548, 0.2498, 0.0823], ["Ge", 0.4989, 0.4963, 0.0834], ["Ge", 0.7523, 0.7555, 0.0849], ["Ge", 0.1191, 0.3699, 0.0423], ["Ge", 0.3834, 0.1357, 0.0415], ["Ge", 0.1363, 0.8764, 0.0427], ["Ge", 0.3774, 0.6191, 0.0395], ["Ge", 0.6302, 0.3783, 0.0404], ["Ge", 0.8738, 0.1251, 0.0366], ["Ge", 0.6298, 0.8831, 0.0421], ["Ge", 0.8831, 0.6322, 0.0452], ["Ge", 0.0166, 0.2348, 0.9933], ["Ge", 0.2414, 0.0255, 0.0002], ["Ge", 0.0304, 0.7328, 0.001], ["Ge", 0.2338, 0.4986, 0.9976], ["Ge", 0.55, 0.2147, 0.9983], ["Ge", 0.7006, 0.0426, 0.9959], ["Ge", 0.5561, 0.7081, 0.0068], ["Ge", 0.7215, 0.5508, 0.005], ["N", 0.6383, 0.9039, 0.8531], ["Al", 0.3184, 0.8016, 0.5274], ["N", 0.3582, 0.9446, 0.5493], ["La", 0.0052, 0.9358, 0.6912], ["O", 0.2549, 0.251, 0.8029], ["O", 0.1693, 0.7767, 0.5448], ["N", 0.0889, 0.6694, 0.4518], ["Al", 0.3163, 0.0675, 0.6748], ["La", 0.4571, 0.2647, 0.734], ["Al", 0.2529, 0.8957, 0.7347], ["O", 0.9215, 0.4181, 0.6414], ["La", 0.9484, 0.2451, 0.8533], ["O", 0.5319, 0.5098, 0.8732], ["La", 0.72, 0.2374, 0.5538], ["O", 0.5994, 0.5435, 0.7142], ["La", 0.6221, 0.8413, 0.5133], ["Al", 0.9022, 0.423, 0.589], ["La", 0.9459, 0.48, 0.9439], ["La", 0.6354, 0.6811, 0.8402], ["N", 0.7371, 0.4525, 0.586], ["O", 0.6275, 0.9493, 0.7055], ["La", 0.081, 0.9594, 0.9231], ["N", 0.7562, 0.542, 0.9538], ["O", 0.8698, 0.4831, 0.7147], ["Al", 0.4799, 0.9141, 0.6911], ["La", 0.0823, 0.2312, 0.7621], ["La", 0.397, 0.8306, 0.9182], ["O", 0.4995, 0.1848, 0.5228], ["La", 0.4084, 0.3938, 0.8331], ["O", 0.2987, 0.7983, 0.7725], ["La", 0.6968, 0.7508, 0.7295], ["N", 0.3297, 0.7627, 0.4739], ["O", 0.9071, 0.934, 0.8902], ["N", 0.9563, 0.5519, 0.5613], ["Al", 0.565, 0.6256, 0.6712], ["O", 0.5527, 0.747, 0.7789], ["La", 0.9817, 0.8303, 0.5069], ["O", 0.0402, 0.9944, 0.5396], ["O", 0.4081, 0.7848, 0.8511], ["O", 0.8295, 0.6826, 0.8671], ["O", 0.9011, 0.1033, 0.6677], ["La", 0.811, 0.5428, 0.5128], ["La", 0.7054, 0.1081, 0.6731], ["Al", 0.1095, 0.9759, 0.7991], ["La", 0.8492, 0.949, 0.8299], ["O", 0.1837, 0.3197, 0.5301], ["La", 0.5312, 0.3172, 0.4679], ["Al", 0.2185, 0.3973, 0.487], ["N", 0.6724, 0.1393, 0.441], ["La", 0.7181, 0.429, 0.6604], ["N", 0.3173, 0.9963, 0.9545], ["O", 0.0338, 0.5895, 0.8182], ["O", 0.8848, 0.8205, 0.7326], ["O", 0.4008, 0.1747, 0.8664], ["O", 0.7138, 0.6524, 0.6564], ["Al", 0.7858, 0.0786, 0.4764], ["N", 0.1937, 0.8074, 0.9033], ["O", 0.1345, 0.9929, 0.7472], ["N", 0.3728, 0.9988, 0.7222], ["O", 0.2899, 0.5179, 0.5082], ["O", 0.0628, 0.5959, 0.8988], ["La", 0.4897, 0.5077, 0.9379], ["La", 0.3607, 0.0661, 0.4944], ["Al", 0.1333, 0.7078, 0.6615], ["O", 0.638, 0.1995, 0.6158], ["La", 0.4135, 0.7722, 0.6162], ["O", 0.8418, 0.2075, 0.4983], ["O", 0.2486, 0.9996, 0.8242], ["O", 0.248, 0.6587, 0.6288], ["N", 0.1624, 0.3957, 0.6107], ["N", 0.1278, 0.1272, 0.9789], ["N", 0.4818, 0.753, 0.6841], ["O", 0.6582, 0.2783, 0.7082], ["N", 0.6939, 0.9931, 0.9465], ["O", 0.1651, 0.0538, 0.6605], ["Al", 0.2589, 0.1461, 0.8431], ["O", 0.9183, 0.9979, 0.4606], ["O", 0.9275, 0.2724, 0.5742], ["La", 0.4468, 0.1279, 0.5957], ["O", 0.0842, 0.5819, 0.6883], ["O", 0.0787, 0.3272, 0.6968], ["N", 0.3049, 0.4042, 0.9627], ["O", 0.4979, 0.541, 0.6339], ["O", 0.4961, 0.5367, 0.4644], ["Al", 0.1763, 0.6631, 0.9271], ["La", 0.1587, 0.5695, 0.5663], ["La", 0.3084, 0.4337, 0.6562], ["O", 0.7778, 0.1438, 0.856], ["La", 0.6199, 0.0924, 0.8904], ["N", 0.3152, 0.2955, 0.4598], ["O", 0.5469, 0.3629, 0.7865], ["O", 0.549, 0.722, 0.954], ["La", 0.1669, 0.9492, 0.5908], ["N", 0.9614, 0.8142, 0.9627], ["O", 0.1805, 0.802, 0.7003], ["Al", 0.9499, 0.5815, 0.8613], ["O", 0.5206, 0.2474, 0.9476], ["N", 0.6972, 0.8858, 0.6104], ["O", 0.2253, 0.1523, 0.5848], ["La", 0.4012, 0.6224, 0.7499], ["O", 0.068, 0.4251, 0.4713], ["N", 0.124, 0.6116, 0.978], ["La", 0.8592, 0.6986, 0.608], ["N", 0.0245, 0.7986, 0.6334], ["La", 0.7881, 0.8054, 0.9268], ["La", 0.0294, 0.188, 0.5157], ["La", 0.4532, 0.9152, 0.8064], ["O", 0.907, 0.4391, 0.8794], ["O", 0.925, 0.3301, 0.7888], ["O", 0.3302, 0.6263, 0.9248], ["La", 0.3014, 0.2095, 0.9343], ["O", 0.3572, 0.4279, 0.7227], ["O", 0.3299, 0.5595, 0.8081], ["O", 0.731, 0.7133, 0.4704], ["O", 0.3946, 0.3427, 0.587], ["O", 0.0491, 0.8347, 0.807], ["La", 0.9803, 0.6603, 0.7607], ["N", 0.4131, 0.971, 0.6419], ["O", 0.6507, 0.4036, 0.5133], ["La", 0.2087, 0.7205, 0.8367], ["O", 0.5154, 0.964, 0.4665], ["N", 0.4443, 0.688, 0.5426], ["O", 0.7753, 0.6203, 0.7814], ["La", 0.5303, 0.4873, 0.5678], ["O", 0.1579, 0.1737, 0.8827], ["O", 0.3671, 0.2168, 0.669], ["N", 0.0046, 0.0931, 0.8093], ["O", 0.7321, 0.0014, 0.517], ["O", 0.8151, 0.7538, 0.5419], ["Al", 0.3954, 0.6218, 0.4929], ["La", 0.0526, 0.2252, 0.6366], ["Al", 0.2454, 0.3048, 0.5769], ["O", 0.1272, 0.1279, 0.4442], ["La", 0.7487, 0.4177, 0.7663], ["Al", 0.9971, 0.4555, 0.6862], ["N", 0.6277, 0.945, 0.598]]}, "structure_after_r2scan": {"lattice_angstrom": [[11.361, 0.0, 0.0], [0.0, 11.361, 0.0], [0.0, 0.0, 33.798]], "sites_fractional": [["Ge", 0.0024, 0.0316, 0.4154], ["Ge", 0.2256, 0.2254, 0.4182], ["Ge", 0.0403, 0.5205, 0.4243], ["Ge", 0.2226, 0.7324, 0.4303], ["Ge", 0.5483, 0.0236, 0.4181], ["Ge", 0.7554, 0.2657, 0.4224], ["Ge", 0.5323, 0.5553, 0.4122], ["Ge", 0.7083, 0.6937, 0.414], ["Ge", 0.1301, 0.3797, 0.3767], ["Ge", 0.378, 0.1178, 0.3795], ["Ge", 0.124, 0.875, 0.3835], ["Ge", 0.3616, 0.6392, 0.3789], ["Ge", 0.6196, 0.3763, 0.3779], ["Ge", 0.8695, 0.1474, 0.3743], ["Ge", 0.6348, 0.8704, 0.3771], ["Ge", 0.8771, 0.6056, 0.3808], ["Ge", 0.0049, 0.258, 0.3341], ["Ge", 0.2483, 0.9943, 0.3375], ["Ge", 0.9979, 0.7473, 0.3395], ["Ge", 0.2564, 0.5022, 0.3353], ["Ge", 0.4954, 0.2506, 0.3364], ["Ge", 0.7555, 0.002, 0.3357], ["Ge", 0.4966, 0.7542, 0.336], ["Ge", 0.7493, 0.4952, 0.3356], ["Ge", 0.125, 0.125, 0.2941], ["Ge", 0.375, 0.375, 0.2941], ["Ge", 0.125, 0.625, 0.2941], ["Ge", 0.375, 0.875, 0.2941], ["Ge", 0.625, 0.125, 0.2941], ["Ge", 0.875, 0.375, 0.2941], ["Ge", 0.625, 0.625, 0.2941], ["Ge", 0.875, 0.875, 0.2941], ["Ge", 0.0, 0.0, 0.2521], ["Ge", 0.25, 0.25, 0.2521], ["Ge", 0.0, 0.5, 0.2521], ["Ge", 0.25, 0.75, 0.2521], ["Ge", 0.5, 0.0, 0.2521], ["Ge", 0.75, 0.25, 0.2521], ["Ge", 0.5, 0.5, 0.2521], ["Ge", 0.75, 0.75, 0.2521], ["Ge", 0.125, 0.375, 0.2101], ["Ge", 0.375, 0.125, 0.2101], ["Ge", 0.125, 0.875, 0.2101], ["Ge", 0.375, 0.625, 0.2101], ["Ge", 0.625, 0.375, 0.2101], ["Ge", 0.875, 0.125, 0.2101], ["Ge", 0.625, 0.875, 0.2101], ["Ge", 0.875, 0.625, 0.2101], ["Ge", 0.0, 0.25, 0.1681], ["Ge", 0.25, 0.0, 0.1681], ["Ge", 0.0, 0.75, 0.1681], ["Ge", 0.25, 0.5, 0.1681], ["Ge", 0.5, 0.25, 0.1681], ["Ge", 0.75, 0.0, 0.1681], ["Ge", 0.5, 0.75, 0.1681], ["Ge", 0.75, 0.5, 0.1681], ["Ge", 0.125, 0.125, 0.1261], ["Ge", 0.375, 0.375, 0.1261], ["Ge", 0.125, 0.625, 0.1261], ["Ge", 0.375, 0.875, 0.1261], ["Ge", 0.625, 0.125, 0.1261], ["Ge", 0.875, 0.375, 0.1261], ["Ge", 0.625, 0.625, 0.1261], ["Ge", 0.875, 0.875, 0.1261], ["Ge", 0.0, 0.999, 0.0816], ["Ge", 0.2515, 0.2497, 0.0841], ["Ge", 0.9969, 0.4996, 0.0858], ["Ge", 0.2564, 0.7468, 0.0833], ["Ge", 0.4969, 0.9992, 0.0842], ["Ge", 0.7513, 0.2507, 0.083], ["Ge", 0.4976, 0.4947, 0.0829], ["Ge", 0.7517, 0.7563, 0.085], ["Ge", 0.1237, 0.3792, 0.044], ["Ge", 0.3797, 0.1305, 0.0411], ["Ge", 0.1324, 0.8715, 0.0418], ["Ge", 0.3722, 0.6156, 0.039], ["Ge", 0.6279, 0.3759, 0.0395], ["Ge", 0.8535, 0.1104, 0.0385], ["Ge", 0.6262, 0.8797, 0.0421], ["Ge", 0.8779, 0.63, 0.0456], ["Ge", 0.0321, 0.2016, 0.0154], ["Ge", 0.2444, 0.0154, 0.9983], ["Ge", 0.0191, 0.729, 0.0006], ["Ge", 0.2296, 0.4997, 0.9954], ["Ge", 0.54, 0.2144, 0.9975], ["Ge", 0.6777, 0.035, 0.9931], ["Ge", 0.5483, 0.7069, 0.0067], ["Ge", 0.7144, 0.5519, 0.0048], ["N", 0.6131, 0.8949, 0.8515], ["Al", 0.2931, 0.7852, 0.5275], ["N", 0.3296, 0.93, 0.5486], ["La", 0.9731, 0.92, 0.6915], ["O", 0.2486, 0.2323, 0.7975], ["O", 0.1483, 0.7552, 0.5453], ["N", 0.085, 0.6611, 0.4441], ["Al", 0.2842, 0.0505, 0.6743], ["La", 0.4046, 0.2523, 0.7384], ["Al", 0.2228, 0.8775, 0.7334], ["O", 0.8865, 0.4099, 0.6426], ["La", 0.9214, 0.2346, 0.8529], ["O", 0.5145, 0.5043, 0.8734], ["La", 0.6892, 0.2291, 0.5586], ["O", 0.5665, 0.5301, 0.7132], ["La", 0.5839, 0.8044, 0.5044], ["Al", 0.8767, 0.4048, 0.5905], ["La", 0.9357, 0.4769, 0.9462], ["La", 0.6122, 0.6719, 0.8392], ["N", 0.7098, 0.4296, 0.5862], ["O", 0.596, 0.9283, 0.7052], ["La", 0.0606, 0.951, 0.9233], ["N", 0.7497, 0.5454, 0.9532], ["O", 0.8312, 0.4711, 0.715], ["Al", 0.4483, 0.897, 0.6906], ["La", 0.0541, 0.2252, 0.7623], ["La", 0.382, 0.8219, 0.9157], ["O", 0.4782, 0.159, 0.5227], ["La", 0.3808, 0.3881, 0.8369], ["O", 0.2675, 0.7802, 0.7712], ["La", 0.6668, 0.7334, 0.7279], ["N", 0.3182, 0.753, 0.4737], ["O", 0.8897, 0.9269, 0.8899], ["N", 0.9246, 0.5333, 0.5611], ["Al", 0.5277, 0.6101, 0.6704], ["O", 0.5254, 0.7338, 0.7778], ["La", 0.9101, 0.8238, 0.5042], ["O", 0.9882, 0.9701, 0.5413], ["O", 0.3843, 0.7724, 0.8491], ["O", 0.8093, 0.6721, 0.867], ["O", 0.8646, 0.0855, 0.6685], ["La", 0.7726, 0.5232, 0.5159], ["La", 0.667, 0.0959, 0.6769], ["Al", 0.0845, 0.9659, 0.7978], ["La", 0.8278, 0.9362, 0.8285], ["O", 0.1358, 0.3288, 0.5306], ["La", 0.507, 0.2961, 0.4691], ["Al", 0.1928, 0.3847, 0.4865], ["N", 0.6549, 0.1299, 0.4408], ["La", 0.6817, 0.413, 0.6618], ["N", 0.3115, 0.9954, 0.9511], ["O", 0.0105, 0.5768, 0.8193], ["O", 0.853, 0.8086, 0.734], ["O", 0.3825, 0.1605, 0.8644], ["O", 0.6744, 0.6401, 0.6541], ["Al", 0.7649, 0.059, 0.4746], ["N", 0.1768, 0.8033, 0.9038], ["O", 0.1049, 0.9761, 0.7455], ["N", 0.342, 0.9817, 0.7213], ["O", 0.276, 0.5003, 0.5056], ["O", 0.0445, 0.5927, 0.8994], ["La", 0.4782, 0.5032, 0.9382], ["La", 0.3371, 0.0427, 0.4927], ["Al", 0.0992, 0.6914, 0.6609], ["O", 0.5972, 0.1766, 0.6174], ["La", 0.3749, 0.7593, 0.6162], ["O", 0.8085, 0.1759, 0.5045], ["O", 0.2242, 0.9884, 0.8224], ["O", 0.2116, 0.6379, 0.628], ["N", 0.122, 0.3775, 0.6116], ["N", 0.1212, 0.1219, 0.9818], ["N", 0.4436, 0.7363, 0.683], ["O", 0.6243, 0.2659, 0.7113], ["N", 0.677, 0.9845, 0.9443], ["O", 0.1348, 0.0337, 0.6568], ["Al", 0.2416, 0.135, 0.8404], ["O", 0.9077, 0.9957, 0.4575], ["O", 0.8988, 0.2534, 0.577], ["La", 0.4073, 0.1106, 0.5936], ["O", 0.0463, 0.571, 0.6893], ["O", 0.0412, 0.3169, 0.6979], ["N", 0.2906, 0.3991, 0.9601], ["O", 0.4643, 0.5188, 0.6343], ["O", 0.4918, 0.5383, 0.4647], ["Al", 0.1603, 0.6591, 0.9272], ["La", 0.1261, 0.5511, 0.564], ["La", 0.2683, 0.4197, 0.6565], ["O", 0.7512, 0.1325, 0.8527], ["La", 0.5949, 0.0799, 0.8875], ["N", 0.2922, 0.2755, 0.4636], ["O", 0.5054, 0.3658, 0.7861], ["O", 0.5375, 0.7177, 0.9537], ["La", 0.1221, 0.9234, 0.5893], ["N", 0.9474, 0.8063, 0.9619], ["O", 0.1522, 0.7891, 0.6973], ["Al", 0.9293, 0.5708, 0.8629], ["O", 0.5064, 0.2463, 0.9471], ["N", 0.6845, 0.8884, 0.603], ["O", 0.1695, 0.1375, 0.5765], ["La", 0.374, 0.6025, 0.7515], ["O", 0.0516, 0.4196, 0.4655], ["N", 0.1127, 0.6074, 0.9781], ["La", 0.8267, 0.6747, 0.6087], ["N", 0.9912, 0.7823, 0.632], ["La", 0.7711, 0.7912, 0.9269], ["La", 0.0017, 0.1675, 0.5201], ["La", 0.427, 0.9022, 0.8035], ["O", 0.8931, 0.4285, 0.8826], ["O", 0.8963, 0.3219, 0.7896], ["O", 0.3133, 0.622, 0.9253], ["La", 0.2878, 0.2058, 0.932], ["O", 0.3146, 0.417, 0.7226], ["O", 0.2965, 0.5446, 0.8098], ["O", 0.7388, 0.7042, 0.4665], ["O", 0.3518, 0.3232, 0.5834], ["O", 0.0217, 0.8261, 0.8067], ["La", 0.9463, 0.6461, 0.7629], ["N", 0.3886, 0.9592, 0.6413], ["O", 0.6093, 0.3845, 0.5158], ["La", 0.1823, 0.7115, 0.8365], ["O", 0.4962, 0.9517, 0.4621], ["N", 0.4209, 0.6722, 0.5424], ["O", 0.7449, 0.6063, 0.7823], ["La", 0.4888, 0.471, 0.5681], ["O", 0.1429, 0.1768, 0.8793], ["O", 0.3207, 0.2034, 0.6704], ["N", 0.9823, 0.0855, 0.8082], ["O", 0.7319, 0.9384, 0.5046], ["O", 0.7525, 0.7161, 0.5436], ["Al", 0.376, 0.6081, 0.492], ["La", 0.0194, 0.2074, 0.6392], ["Al", 0.201, 0.2902, 0.5757], ["O", 0.1158, 0.1183, 0.4417], ["La", 0.7121, 0.4025, 0.767], ["Al", 0.9596, 0.4449, 0.6874], ["N", 0.6114, 0.9405, 0.5908]]}, "definitions": "The barrier for holes is the channel's valence edge less the insulator's, and that for electrons is the insulator's conduction edge less the channel's. By our own rule, the glass's valence edge passes over one filled level for every 20 anions, which in oxides usually puts it 0.2 to 0.7 eV under the highest, and with nitrogen can put it further. Its conduction edge passes over up to as many empty levels that are spread over fewer than ten atoms.", "notes_on_the_results": {"why_null": "Most of this design's stacks have no gap, so charge can cross their interfaces and pin the line-up. The mean barriers are left null, as are those of each stack with no gap."}, "run_times": ["r²SCAN and HSE06 on the channel's crystal in our DFT code (8 atoms): 44 s on 16 vCPUs (Intel Xeon).", "melt, quench and vibrations of the glass with PET-MAD, 6 runs (99 atoms): 1,739 to 2,345 s each on 4 vCPUs (AMD EPYC).", "r²SCAN relaxation of the glass in our DFT code, 6 runs (99 atoms): 188 to 431 s each on 16 vCPUs (AMD EPYC).", "levels of the glass in our DFT code, once with HSE06 and twice with dielectric-dependent PBE0, 6 runs (99 atoms): 230 to 363 s each on 16 vCPUs (AMD EPYC).", "melt and quench of the insulator on the channel with PET-MAD, 10 runs (224 atoms): 849 to 2,322 s each on 16 vCPUs (AMD EPYC).", "r²SCAN relaxation of the stack in our DFT code, 10 runs (224 atoms): 417 to 1,387 s each on 16 vCPUs (Intel Xeon)."]}